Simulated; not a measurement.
{"material": "amorphous SiO₂/largely crystalline HfO₂ with an oxide layer of Sr, at 3.6×10¹⁴ cations/cm²", "family": "thinner and thicker dipole layers between amorphous silica and largely crystalline hafnia", "design": {"dopant": "Sr", "codopant": null, "share": 50, "cations": 4}, "added_cations_1e14_per_cm2": {"Sr": 3.63}, "method": "Learned potentials made this structure. NEP89 quenched the two films, and PET-MAD relaxed them, and then, with every mass set to 25 u, melted the middle of the stack at 5000 K, held it at 3200 K for 4.5 ps, cooled it to 1400 K in 9 ps and then to 100 K, and relaxed it. r²SCAN at 500 eV (PAW, Γ point, dipole correction) then relaxed it for up to 12 steps, towards 0.12 eV/Å. Atoms tagged 0 stayed where the potentials put them, and those tagged 2 moved as one body. The undoped stacks' and crystalline oxides' values were calculated beforehand in the DFT code, with the same PAW files. A threshold shift is the vacuum step of a blank, which is the same stack with a layer of HfO₂, less this stack's. The blank's layer has as many cations as this one. What HSE06 adds to the blank is taken from a blank with eight. No cell was tested for whether bonds still join the silica to the hafnia.", "check_against_measurements": "At this dose the method failed its check. With La, Al and Y, mean shifts from the blank were 0.165 V off, where predicting no shift gives 0.166, though the three came out in the measured order. From the stack with no layer, which wasn't the check's zero, they were 0.05 V off. The measured values were interpolated or scaled from other doses, and the other elements and quantities are unchecked at this one. Measured with Sr alone, in other stacks: the most negative of five caps of unknown dose (Kirsch et al., Applied Physics Letters, 2008), whose shifts were 0.25 to 0.6 V in size (Sivasubramani et al., VLSI Symposium 2007).", "limits": "There is no silicon channel, gate metal or fixed charge, and the layer was put at the interface by hand. The potentials have no explicit long-range electrostatics. PET-MAD's energies favour large dipoles more than r²SCAN's do, so it probably exaggerates differences between layers. The slab's free faces can set its gap. The melt's height is fixed by an assumed volume for each oxide, which the added thickness mostly repeats.", "note": "This is one small glass. Its step scatters from glass to glass by 0.6 to 1.2 V, depending on the layer, so only the mean of many is a prediction. A state's shares are as the DFT code divides it among the atoms, and another division would give other shares.", "zero_of_the_shifts": "The blank only adds HfO₂ to HfO₂, which should shift nothing, yet its vacuum step lies 0.21 ± 0.05 V from that of the stack with no layer, for an unknown cause. So the zero of these shifts is unsure by about that much, and those from the blank were mostly more negative than the measured ones.", "threshold_shift_of_all_cells_V": {"mean": -0.639, "standard_error": 0.076, "cells": 128, "mean_from_the_stack_with_no_layer": -0.425}, "r2SCAN": {"vacuum_step_hafnia_less_silica_eV": -0.57, "slab_gap_eV": 3.97, "highest_filled_state_shares": {"Si": 0.0, "O": 0.95, "Hf": 0.05, "Sr": 0.0}, "lowest_empty_state_shares": {"Si": 0.0, "O": 0.39, "Hf": 0.61, "Sr": 0.0}, "threshold_shift_V": -0.497, "largest_force_left_eV_per_angstrom": 0.097, "dopants": {"Sr": {"effective_coordination_number": 5.55, "oxygen_bond_angstrom": 2.559, "share_of_its_oxygens_on_Si": 0.7, "share_of_its_oxygens_on_Hf": 0.55}}, "Si_O_Si_bridges": 40, "oxygens_on_one_Si": 17, "O_O_bonds": 0}, "structure_from_the_learned_potentials": {"cell_angstrom": [10.5, 10.5, 28.0], "elements": "Si Si Si O O Si O Si O O O O O Si O Si O Si O O O Si O O Si O O O O O Si Si Si O Si Si O Si O O O O Si O Si O O O O O Si Si O O O Si Si O O O Si O O Si O O O O O O O O Hf O O O Hf O O O O O O O O O O O Hf Hf O O O O Hf O Hf Hf Hf Hf Hf O O O O Hf O Hf O Hf Hf O O O O Hf O O Hf O Hf Hf Hf O O Hf Hf O Hf Hf O O O O Hf O O O O O O O O O Sr O Sr O O Sr O Sr", "tags": "10000010011110101010001000001111110011000001101000111111111011110110100012221221221222211111122111212121121212221121112221122111221221211122122111111111", "positions_angstrom": [[2.79, 8.861, 16.648], [4.351, 6.326, 8.942], [2.448, 8.462, 8.093], [2.838, 4.144, 6.253], [7.627, 9.33, 5.395], [5.653, 1.527, 7.842], [4.977, 0.925, 9.181], [7.677, 0.293, 6.09], [6.146, 0.677, 6.523], [8.634, 6.678, 12.649], [7.288, 8.639, 11.616], [3.756, 6.499, 10.432], [2.074, 0.42, 13.61], [7.079, 5.138, 6.195], [9.077, 2.266, 12.484], [1.261, 4.443, 6.503], [2.359, 4.275, 10.368], [0.442, 7.311, 6.444], [5.042, 9.21, 10.516], [1.574, 8.473, 6.71], [0.241, 3.421, 5.702], [9.214, 2.897, 6.018], [8.399, 8.386, 14.783], [8.537, 1.519, 5.359], [8.112, 7.9, 6.025], [5.745, 7.101, 8.784], [7.882, 7.853, 7.646], [10.353, 6.924, 7.894], [0.431, 5.946, 10.22], [0.731, 1.188, 11.433], [0.154, 7.366, 9.457], [9.903, 2.019, 11.092], [8.347, 7.504, 11.274], [10.371, 3.503, 10.514], [7.291, 6.694, 8.635], [4.309, 4.074, 6.931], [6.103, 2.688, 13.6], [6.264, 1.103, 13.81], [3.362, 9.729, 8.441], [4.557, 2.524, 7.244], [8.149, 4.062, 5.634], [8.451, 0.153, 7.507], [8.473, 1.536, 8.376], [9.662, 8.128, 10.506], [4.058, 10.274, 9.82], [7.405, 5.312, 7.787], [1.434, 8.34, 9.376], [3.285, 7.091, 8.007], [7.002, 2.208, 8.446], [9.685, 7.836, 5.591], [5.793, 9.213, 11.961], [9.157, 7.036, 14.226], [7.878, 6.458, 10.11], [2.663, 5.564, 12.695], [8.627, 5.756, 15.139], [9.327, 2.153, 14.162], [2.223, 1.063, 12.106], [9.054, 1.329, 9.89], [10.073, 0.881, 15.009], [4.376, 4.826, 8.366], [3.381, 5.177, 11.295], [4.972, 8.414, 13.064], [4.738, 4.407, 11.6], [0.918, 4.464, 9.71], [0.984, 4.418, 8.122], [2.984, 0.088, 11.006], [6.05, 0.259, 12.444], [9.368, 2.627, 7.616], [7.825, 0.926, 14.308], [7.318, 6.586, 5.461], [1.026, 5.926, 5.865], [5.529, 4.662, 6.006], [0.695, 9.729, 18.392], [3.944, 6.341, 20.819], [6.432, 1.095, 22.578], [3.944, 9.841, 20.82], [6.796, 2.944, 18.558], [6.474, 6.342, 20.621], [1.227, 6.337, 20.642], [2.532, 4.74, 18.355], [6.431, 4.593, 22.575], [3.632, 1.088, 22.639], [8.092, 1.436, 18.768], [8.871, 8.089, 22.641], [1.186, 4.588, 22.598], [6.432, 8.098, 22.571], [9.201, 2.834, 20.826], [5.892, 2.915, 16.664], [7.422, 10.044, 18.667], [1.204, 6.301, 18.527], [5.095, 7.898, 19.014], [6.013, 6.125, 16.597], [2.231, 8.086, 17.98], [6.473, 9.848, 20.617], [2.483, 6.339, 22.222], [8.572, 3.249, 15.17], [9.74, 4.453, 16.68], [6.768, 4.488, 15.595], [10.319, 1.086, 21.121], [1.617, 1.742, 15.257], [7.724, 9.84, 22.206], [10.48, 4.514, 18.854], [1.228, 9.84, 20.64], [5.185, 4.957, 14.518], [2.892, 1.853, 17.24], [2.483, 2.837, 22.221], [10.487, 7.968, 19.078], [10.316, 4.586, 21.124], [5.613, 4.6, 19.045], [7.724, 6.339, 22.208], [2.483, 9.839, 22.222], [9.201, 9.837, 20.824], [7.731, 8.057, 18.51], [5.484, 1.158, 18.775], [6.476, 2.838, 20.618], [1.562, 2.926, 18.512], [3.006, 3.119, 14.878], [0.549, 2.92, 16.761], [7.724, 2.836, 22.207], [3.631, 8.089, 22.638], [5.062, 4.591, 21.102], [4.33, 3.526, 13.33], [6.404, 6.592, 18.548], [1.228, 2.833, 20.639], [3.947, 2.84, 20.822], [8.65, 10.11, 15.73], [4.739, 1.107, 16.876], [4.134, 9.695, 16.947], [5.062, 8.092, 21.1], [5.064, 1.091, 21.101], [1.574, 9.992, 16.492], [1.187, 8.09, 22.598], [8.87, 4.586, 22.639], [3.132, 7.809, 15.482], [10.317, 8.089, 21.124], [0.538, 5.933, 16.686], [0.542, 1.131, 19.005], [9.385, 9.92, 17.554], [1.188, 1.09, 22.598], [8.874, 1.085, 22.64], [7.928, 4.415, 17.548], [9.201, 6.338, 20.829], [3.63, 4.59, 22.636], [5.185, 0.634, 14.918], [0.341, 4.935, 12.801], [6.886, 10.223, 16.723], [2.461, 8.157, 13.178], [3.05, 2.403, 12.233], [0.363, 2.93, 14.118], [5.638, 8.326, 15.377], [0.234, 7.117, 13.998], [3.392, 5.317, 16.118]]}, "structure_after_r2SCAN": {"cell_angstrom": [10.5, 10.5, 28.0], "elements": "Si Si Si O O Si O Si O O O O O Si O Si O Si O O O Si O O Si O O O O O Si Si Si O Si Si O Si O O O O Si O Si O O O O O Si Si O O O Si Si O O O Si O O Si O O O O O O O O Hf O O O Hf O O O O O O O O O O O Hf Hf O O O O Hf O Hf Hf Hf Hf Hf O O O O Hf O Hf O Hf Hf O O O O Hf O O Hf O Hf Hf Hf O O Hf Hf O Hf Hf O O O O Hf O O O O O O O O O Sr O Sr O O Sr O Sr", "tags": "10000010011110101010001000001111110011000001101000111111111011110110100012221221221222211111122111212121121212221121112221122111221221211122122111111111", "positions_angstrom": [[3.127, 8.577, 16.416], [4.351, 6.326, 8.942], [2.448, 8.462, 8.093], [2.838, 4.144, 6.253], [7.627, 9.33, 5.395], [5.653, 1.527, 7.842], [4.986, 0.925, 9.174], [7.677, 0.293, 6.09], [6.146, 0.677, 6.523], [8.792, 6.454, 12.548], [7.427, 8.5, 11.656], [3.775, 6.431, 10.449], [2.234, 0.235, 13.445], [7.079, 5.138, 6.195], [9.303, 2.084, 12.416], [1.261, 4.443, 6.503], [2.402, 4.202, 10.388], [0.442, 7.311, 6.444], [5.271, 9.147, 10.34], [1.574, 8.473, 6.71], [0.241, 3.421, 5.702], [9.214, 2.897, 6.018], [8.595, 8.094, 14.668], [8.537, 1.519, 5.359], [8.112, 7.9, 6.025], [5.745, 7.101, 8.784], [7.882, 7.853, 7.646], [10.353, 6.924, 7.894], [0.514, 5.913, 10.218], [0.939, 1.122, 11.229], [0.202, 7.322, 9.452], [10.062, 1.917, 10.994], [8.45, 7.362, 11.254], [10.439, 3.44, 10.467], [7.291, 6.694, 8.635], [4.309, 4.074, 6.931], [6.455, 2.524, 13.462], [6.567, 0.925, 13.64], [3.362, 9.729, 8.441], [4.557, 2.524, 7.244], [8.149, 4.062, 5.634], [8.451, 0.153, 7.507], [8.473, 1.536, 8.376], [9.711, 8.069, 10.489], [4.18, 10.179, 9.771], [7.405, 5.312, 7.787], [1.46, 8.319, 9.379], [3.285, 7.091, 8.007], [7.002, 2.208, 8.446], [9.685, 7.836, 5.591], [5.942, 9.137, 11.827], [9.389, 6.789, 14.09], [7.916, 6.388, 10.071], [2.894, 5.347, 12.731], [8.974, 5.437, 14.941], [9.626, 1.893, 14.054], [2.393, 0.908, 11.97], [9.123, 1.269, 9.843], [10.364, 0.606, 14.854], [4.376, 4.826, 8.366], [3.515, 5.045, 11.273], [5.076, 8.36, 12.898], [4.896, 4.276, 11.43], [0.977, 4.43, 9.705], [0.984, 4.418, 8.122], [3.123, -0.186, 10.988], [6.253, 0.19, 12.233], [9.368, 2.627, 7.616], [8.105, 0.65, 14.134], [7.318, 6.586, 5.461], [1.026, 5.926, 5.865], [5.529, 4.662, 6.006], [1.039, 9.414, 18.164], [4.379, 6.012, 20.602], [6.867, 0.766, 22.361], [4.38, 9.512, 20.604], [7.171, 2.616, 18.352], [6.909, 6.012, 20.404], [1.662, 6.008, 20.426], [2.897, 4.429, 18.106], [6.866, 4.264, 22.359], [4.067, 0.758, 22.422], [8.446, 1.087, 18.525], [9.306, 7.76, 22.425], [1.621, 4.259, 22.382], [6.866, 7.769, 22.354], [9.636, 2.505, 20.61], [6.238, 2.6, 16.472], [7.784, 9.675, 18.464], [1.571, 5.986, 18.31], [5.528, 7.605, 18.793], [6.357, 5.834, 16.377], [2.59, 7.762, 17.724], [6.908, 9.519, 20.4], [2.918, 6.009, 22.005], [8.87, 2.937, 15.088], [10.067, 4.147, 16.521], [7.052, 4.181, 15.398], [10.754, 0.757, 20.905], [1.927, 1.473, 15.128], [8.159, 9.51, 21.989], [10.856, 4.217, 18.656], [1.663, 9.51, 20.424], [5.463, 4.712, 14.324], [3.242, 1.546, 17.034], [2.918, 2.508, 22.005], [10.88, 7.642, 18.858], [10.751, 4.257, 20.907], [5.998, 4.272, 18.838], [8.159, 6.01, 21.992], [2.918, 9.509, 22.006], [9.636, 9.508, 20.608], [8.14, 7.71, 18.257], [5.825, 0.852, 18.598], [6.911, 2.508, 20.402], [1.951, 2.621, 18.31], [3.305, 2.849, 14.668], [0.877, 2.607, 16.605], [8.159, 2.506, 21.991], [4.066, 7.759, 22.421], [5.498, 4.262, 20.886], [4.632, 3.285, 13.144], [6.798, 6.257, 18.322], [1.663, 2.504, 20.423], [4.382, 2.511, 20.606], [8.926, 9.832, 15.55], [5.106, 0.796, 16.704], [4.482, 9.388, 16.713], [5.496, 7.763, 20.883], [5.499, 0.762, 20.885], [1.92, 9.716, 16.275], [1.622, 7.761, 22.382], [9.305, 4.256, 22.423], [3.426, 7.556, 15.218], [10.752, 7.76, 20.907], [0.914, 5.593, 16.452], [0.924, 0.803, 18.789], [9.73, 9.589, 17.33], [1.623, 0.761, 22.382], [9.309, 0.756, 22.424], [8.259, 4.148, 17.383], [9.636, 6.009, 20.613], [4.065, 4.261, 22.42], [5.47, 0.439, 14.714], [0.569, 4.721, 12.774], [7.176, 9.938, 16.529], [2.632, 8.04, 12.99], [3.319, 2.186, 12.033], [0.647, 2.69, 14.005], [5.929, 8.007, 15.136], [0.445, 6.969, 13.815], [3.579, 5.101, 15.797]]}, "run_times": ["melt and quench of 2 cells with the learned potential PET-MAD, 64 runs (152 atoms): 2,214 to 6,472 s each on 4 vCPUs (AMD EPYC, Intel Xeon).", "r²SCAN relaxation, 128 runs (152 atoms): 79 to 532 s each on 16 vCPUs (AMD EPYC, Intel Xeon).", "HSE06 single point, 4 runs (152 atoms): 392 to 471 s each on 16 vCPUs (AMD EPYC)."]}